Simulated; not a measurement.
{"title": "The residual resistivity of Mo (bcc) with H between the sites, 3.0 for each 100 of all its sites", "composition, at.%": {"Mo": 97.1, "H": 2.9}, "the perfect crystal": "Mo (bcc), Im-3m (229)", "series": ["The residual resistivity of Mo (bcc) with H between the sites", "The residual resistivity of Mo (bcc) with defects, about 3 for each 100 of all the crystal's sites", "The residual resistivity of conductors with H between the sites, about 3 for each 100 of all the crystal's sites"], "method": "The Kubo–Greenwood formula, summed by our own script on the levels and velocities of plane-wave PAW DFT in VASP 6.6.1, in r²SCAN, PBEsol and LDA, all on structures that PBEsol relaxed at 400 eV on 2×2×2 k-points. Each method has one self-consistent run on each cell, on 8 other inequivalent k-points, at 400 eV, with a Gaussian smearing of 0.1 eV and the PBE PAW datasets H and Mo. The runs have no spin, and no moments were tried. A periodic cell conducts perfectly by itself, so each one's conductivity, as a mean over directions, was summed with an added scattering rate η of 0.1 to 0.5 eV (a Lorentzian's half width), and fitted to 1/(ρ + aη) + cη. The result is the cells' mean ρ, and the extrapolation is our own. The atoms are at rest, so it leaves out phonons, as well as grain boundaries, surfaces, spin–orbit coupling and localisation beyond the cell.", "structures found by": "Three supercells of different shapes each had 200 Mo sites. In each, 6 H atoms were put at random, but at least 2.1 Å apart, on images of one place. That place is the lowest that the learned potential PET-MAD found for a lone one, by relaxing it from 3 holes and points between neighbours. Each cell was shaken and relaxed on PET-MAD, and PBEsol then relaxed its atoms and its cell. The disorder is frozen in, and wasn't annealed. We didn't calculate whether the crystal would hold so much, or would hold it in this form, so a real film may instead have other defects, clusters or a second phase.", "our tests": "We compared about 680 of our results with about 3 defects for each 100 sites, in PBEsol, with the dilute limit by another method and program, which they needn't match exactly. In hosts with ample carriers, about 530 defects with no spin gave a median of 0.99 times that limit, with four fifths between 0.78 and 1.22 times, and all between 0.3 and 2.5. Another 70 weak scatterers, whose limit is under 5 µΩ·cm, gave 0.8 to 2.3 times, and 34 that were run with spin 0.2 to 1.9. In semimetals and other hosts with few carriers, 46 gave 0.1 to 3.3 times. That leaves out the cases that we call unresolved and ten whose guests lay in another place, and no larger amount was compared. The functionals share these errors, so their spread is no bound on them.", "lab check": "This method narrowly passed its lab check on crystals. r²SCAN (or PBEsol, for three with moments) was off by a factor of 1.32 on average, where our limit for passing is 1.35, against the measured residual resistivities of 21 crystals with 2 to 26% of vacancies or solutes. It gave 0.6 to 1.3 times the measured value, but 3.5 times for one nitride whose perfect crystal is unstable. It put in the right order all ten pairs that differ only in amount, and whose measured values differ by over 20%. None had interstitials or exchanged atoms, and none was of NiAl, TiN, Ru, Mo, Rh or Ir.", "results": {"r²SCAN": {"the residual resistivity, in µΩ·cm": 2.7, "the same from each cell alone, µΩ·cm": [3.0, 2.5, 2.7], "the same from η of 0.2 to 0.6 eV, µΩ·cm": 3.1, "the same for the perfect crystal, which should give zero, µΩ·cm": 0.1, "states at the Fermi level, per eV and atom": 0.51, "the perfect crystal's states there": 0.52}, "PBEsol": {"the residual resistivity, in µΩ·cm": 2.6, "the same from each cell alone, µΩ·cm": [2.5, 2.5, 2.9], "the same from η of 0.2 to 0.6 eV, µΩ·cm": 3.0, "the same for the perfect crystal, which should give zero, µΩ·cm": 0.1, "states at the Fermi level, per eV and atom": 0.57, "the perfect crystal's states there": 0.57}, "LDA": {"the residual resistivity, in µΩ·cm": 2.6, "the same from each cell alone, µΩ·cm": [2.4, 2.4, 2.9], "the same from η of 0.2 to 0.6 eV, µΩ·cm": 3.0, "the same for the perfect crystal, which should give zero, µΩ·cm": 0.1, "states at the Fermi level, per eV and atom": 0.58, "the perfect crystal's states there": 0.57}}, "the methods' range, as % of their mean": 4, "the resistivity over the number of defects for each 100 of all the sites, µΩ·cm": {"r²SCAN": 0.9, "PBEsol": 0.87, "LDA": 0.87}, "each element's rough share of the states at the Fermi level within the atoms' spheres, in r²SCAN, %": {"Mo": 100, "H": 0}, "the relaxed cells, in PBEsol": {"density, g/cm³": 10.4, "the perfect crystal's density, g/cm³": 10.5, "swelling over the perfect crystal with as many sites, % by volume (unsure by 0.5 points or more)": 0.6, "a guest's mean number of host atoms within 1.25 times its distance from the second nearest": {"Mo": 4.0}, "the largest principal strain of any cell against the perfect crystal, at equal volumes, % (unsure by up to 2 points)": 0.2, "rms move of the atoms from their sites, Å": 0.03, "shortest and typical distance from an atom of the first element to the nearest of the second, Å": {"H–H": [2.71, 4.91], "H–Mo": [1.82, 1.83], "Mo–Mo": [2.61, 2.69]}}, "the first cell": {"vectors, Å": [[-3.142, -6.262, -12.513], [3.139, -12.505, 6.248], [-14.087, -1.558, 4.676]], "atoms, Å": [["H", -9.39, -10.94, 5.48], ["H", -7.83, -6.25, 5.46], ["H", -3.13, -16.43, -1.58], ["H", -11.75, -10.94, -0.02], ["H", -1.57, -15.64, -5.48], ["H", -3.12, -10.94, 3.87], ["Mo", -9.4, -18.76, -3.15], ["Mo", -7.83, -17.2, -4.7], ["Mo", -6.28, -15.63, -6.26], ["Mo", -6.27, -18.77, -3.15], ["Mo", -4.7, -17.21, -4.7], ["Mo", -3.2, -15.63, -6.31], ["Mo", -1.57, -14.07, -7.84], ["Mo", -1.56, -17.28, -4.66], ["Mo", -14.11, -14.07, -4.7], ["Mo", -12.6, -12.5, -6.23], ["Mo", -14.02, -17.2, -1.63], ["Mo", -12.52, -15.63, -3.15], ["Mo", -10.96, -14.07, -4.69], ["Mo", -9.33, -12.51, -6.23], ["Mo", -7.83, -10.95, -7.83], ["Mo", -6.27, -9.38, -9.39], ["Mo", -4.7, -7.84, -10.95], ["Mo", -12.52, -18.77, -0.02], ["Mo", -10.95, -17.2, -1.59], ["Mo", -9.39, -15.63, -3.14], ["Mo", -7.82, -14.08, -4.7], ["Mo", -6.26, -12.51, -6.27], ["Mo", -4.7, -10.95, -7.83], ["Mo", -3.14, -9.39, -9.38], ["Mo", -7.84, -17.2, -1.58], ["Mo", -6.27, -15.64, -3.15], ["Mo", -4.71, -14.06, -4.71], ["Mo", -3.14, -12.5, -6.27], ["Mo", -1.58, -10.95, -7.82], ["Mo", -4.77, -17.24, -1.58], ["Mo", -3.15, -15.59, -3.2], ["Mo", -1.56, -13.99, -4.67], ["Mo", 0.01, -15.64, -3.13], ["Mo", -15.66, -9.39, -6.27], ["Mo", -14.1, -7.82, -7.83], ["Mo", -14.1, -10.94, -4.7], ["Mo", -12.53, -9.38, -6.27], ["Mo", -10.97, -7.81, -7.84], ["Mo", -14.09, -14.07, -1.59], ["Mo", -12.53, -12.51, -3.14], ["Mo", -10.96, -10.93, -4.71], ["Mo", -9.39, -9.38, -6.27], ["Mo", -7.84, -7.83, -7.83], ["Mo", -6.28, -6.28, -9.39], ["Mo", -12.52, -15.64, -0.02], ["Mo", -10.95, -14.08, -1.58], ["Mo", -9.38, -12.51, -3.14], ["Mo", -7.82, -10.94, -4.7], ["Mo", -6.27, -9.38, -6.26], ["Mo", -4.7, -7.83, -7.82], ["Mo", -3.12, -6.28, -9.38], ["Mo", -10.95, -17.2, 1.54], ["Mo", -9.39, -15.64, -0.02], ["Mo", -7.83, -14.07, -1.58], ["Mo", -6.26, -12.51, -3.14], ["Mo", -4.7, -10.94, -4.7], ["Mo", -3.14, -9.38, -6.26], ["Mo", -15.66, -9.38, -3.14], ["Mo", -7.83, -17.2, 1.54], ["Mo", -6.27, -15.63, -0.01], ["Mo", -4.71, -14.06, -1.58], ["Mo", -3.14, -12.49, -3.13], ["Mo", -1.57, -10.93, -4.69], ["Mo", -3.13, -15.6, 0.05], ["Mo", -1.55, -14.06, -1.56], ["Mo", 0.0, -12.51, -3.12], ["Mo", 0.01, -15.63, -0.01], ["Mo", -14.09, -7.82, -4.71], ["Mo", -12.53, -6.26, -6.27], ["Mo", -14.1, -10.94, -1.59], ["Mo", -12.53, -9.38, -3.15], ["Mo", -10.96, -7.82, -4.71], ["Mo", -9.41, -6.27, -6.26], ["Mo", -12.56, -12.58, -0.02], ["Mo", -10.92, -10.94, -1.65], ["Mo", -9.39, -9.37, -3.15], ["Mo", -7.83, -7.82, -4.7], ["Mo", -6.27, -6.27, -6.25], ["Mo", -4.63, -4.74, -7.82], ["Mo", -12.52, -15.63, 3.11], ["Mo", -10.96, -14.07, 1.55], ["Mo", -9.38, -12.52, -0.01], ["Mo", -7.82, -10.95, -1.58], ["Mo", -6.26, -9.38, -3.14], ["Mo", -4.7, -7.82, -4.7], ["Mo", -3.13, -6.27, -6.25], ["Mo", -9.39, -15.64, 3.11], ["Mo", -7.83, -14.07, 1.55], ["Mo", -6.26, -12.51, -0.02], ["Mo", -4.7, -10.95, -1.57], ["Mo", -3.13, -9.38, -3.14], ["Mo", -1.58, -7.82, -4.69], ["Mo", -6.26, -15.64, 3.11], ["Mo", -4.7, -14.08, 1.55], ["Mo", -3.13, -12.5, -0.02], ["Mo", -1.57, -10.94, -1.57], ["Mo", -0.01, -9.38, -3.12], ["Mo", -1.55, -14.07, 1.56], ["Mo", 0.0, -12.51, 0.0], ["Mo", 1.57, -14.07, 1.56], ["Mo", -15.65, -6.26, -3.15], ["Mo", -14.1, -7.81, -1.59], ["Mo", -12.52, -6.25, -3.14], ["Mo", -12.56, -9.3, -0.02], ["Mo", -10.96, -7.81, -1.58], ["Mo", -9.4, -6.26, -3.14], ["Mo", -7.84, -4.7, -4.7], ["Mo", -12.53, -12.51, 3.11], ["Mo", -10.92, -10.94, 1.61], ["Mo", -9.38, -9.37, -0.02], ["Mo", -7.83, -7.82, -1.58], ["Mo", -6.27, -6.26, -3.13], ["Mo", -4.7, -4.7, -4.69], ["Mo", -10.96, -14.07, 4.67], ["Mo", -9.38, -12.53, 3.11], ["Mo", -7.82, -10.95, 1.54], ["Mo", -6.26, -9.38, -0.02], ["Mo", -4.7, -7.82, -1.58], ["Mo", -3.13, -6.25, -3.13], ["Mo", -1.57, -4.69, -4.69], ["Mo", -9.39, -15.64, 6.24], ["Mo", -7.82, -14.08, 4.67], ["Mo", -6.25, -12.52, 3.1], ["Mo", -4.7, -10.94, 1.54], ["Mo", -3.13, -9.38, -0.02], ["Mo", -1.57, -7.82, -1.57], ["Mo", -4.69, -14.07, 4.68], ["Mo", -3.13, -12.58, 3.08], ["Mo", -1.55, -10.94, 1.54], ["Mo", -0.01, -9.38, -0.01], ["Mo", -1.55, -14.07, 4.68], ["Mo", 0.01, -12.51, 3.12], ["Mo", 1.57, -10.95, 1.56], ["Mo", -14.09, -4.69, -1.58], ["Mo", -14.1, -7.8, 1.55], ["Mo", -12.53, -6.24, -0.01], ["Mo", -10.96, -4.69, -1.58], ["Mo", -12.53, -9.37, 3.11], ["Mo", -10.96, -7.81, 1.55], ["Mo", -9.4, -6.25, -0.01], ["Mo", -7.83, -4.69, -1.58], ["Mo", -6.27, -3.14, -3.13], ["Mo", -11.03, -10.94, 4.64], ["Mo", -9.39, -9.37, 3.1], ["Mo", -7.83, -7.82, 1.54], ["Mo", -6.27, -6.25, -0.01], ["Mo", -4.7, -4.69, -1.57], ["Mo", -3.13, -3.13, -3.13], ["Mo", -10.96, -14.08, 7.81], ["Mo", -9.39, -12.58, 6.28], ["Mo", -7.77, -10.95, 4.63], ["Mo", -6.25, -9.38, 3.09], ["Mo", -4.7, -7.8, 1.54], ["Mo", -3.13, -6.25, -0.01], ["Mo", -1.57, -4.69, -1.57], ["Mo", -7.82, -14.08, 7.81], ["Mo", -6.26, -12.51, 6.25], ["Mo", -4.75, -10.94, 4.71], ["Mo", -3.13, -9.3, 3.07], ["Mo", -1.56, -7.8, 1.54], ["Mo", 0.0, -6.25, 0.0], ["Mo", -3.12, -12.51, 6.25], ["Mo", -1.5, -10.95, 4.71], ["Mo", 0.0, -9.37, 3.11], ["Mo", 0.01, -12.51, 6.25], ["Mo", 1.59, -10.96, 4.68], ["Mo", -14.09, -4.68, 1.55], ["Mo", -12.53, -6.25, 3.11], ["Mo", -10.96, -4.69, 1.55], ["Mo", -9.4, -3.13, -0.01], ["Mo", -12.52, -9.37, 6.24], ["Mo", -10.96, -7.81, 4.67], ["Mo", -9.4, -6.25, 3.11], ["Mo", -7.83, -4.69, 1.54], ["Mo", -6.26, -3.13, -0.01], ["Mo", -10.96, -10.94, 7.8], ["Mo", -9.39, -9.3, 6.28], ["Mo", -7.82, -7.88, 4.63], ["Mo", -6.25, -6.25, 3.1], ["Mo", -4.7, -4.68, 1.55], ["Mo", -3.13, -3.13, 0.0], ["Mo", -1.57, -1.57, -1.56], ["Mo", -9.37, -12.51, 9.36], ["Mo", -7.81, -10.94, 7.81], ["Mo", -6.26, -9.37, 6.25], ["Mo", -4.69, -7.81, 4.68], ["Mo", -3.13, -6.23, 3.12], ["Mo", -1.57, -4.69, 1.56], ["Mo", 0.0, -3.13, 0.0], ["Mo", -1.57, -7.8, 4.67], ["Mo", 0.0, -6.25, 3.12], ["Mo", -12.52, -3.13, 3.11], ["Mo", -12.53, -6.25, 6.24], ["Mo", -10.96, -4.68, 4.68], ["Mo", -9.39, -3.11, 3.11], ["Mo", -7.83, -1.56, 1.55], ["Mo", -7.82, -4.61, 4.64], ["Mo", -6.26, -3.11, 3.11], ["Mo", -4.69, -1.56, 1.56], ["Mo", -14.08, -1.57, 4.68]]}, "run_times": ["relaxations with the learned potential PET-MAD, and not DFT, 5 runs (55 to 206 atoms): 21 to 41 s each on 4 vCPUs (AMD EPYC).", "PBEsol relaxation, in VASP, 8 runs (200 to 206 atoms): 397 to 1,667 s each on 32 vCPUs (AMD EPYC, Intel Xeon).", "r²SCAN single point with optical matrix elements, in VASP, 6 runs (200 to 206 atoms): 2,181 to 3,141 s each on 32 vCPUs (AMD EPYC, Intel Xeon).", "PBEsol single point with optical matrix elements, in VASP, 6 runs (200 to 206 atoms): 1,168 to 2,193 s each on 32 vCPUs (AMD EPYC, Intel Xeon).", "LDA single point with optical matrix elements, in VASP, 6 runs (200 to 206 atoms): 1,130 to 2,992 s each on 32 vCPUs (AMD EPYC)."]}